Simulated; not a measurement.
{"formula": "Na2Ag2CaBr6", "space_group": "C2/m", "property": "effective masses", "method": {"name": "r²SCAN+rVV10 without spin–orbit coupling or phonons, as the bare bands' conductivity masses, averaged over each edge's carriers at 300 K", "program": "The DFT code and BoltzTraP2 26.3.1", "known_error": "In our tests against HSE06 with spin–orbit coupling, r²SCAN's mean masses were 8% off for the electrons of 12 semiconductors and 13% off for the holes of nine, which were mostly too light."}, "notes": ["A carrier's mass is the harmonic mean over directions.", "The distance to the next band is the least at one k-point, among the states within 0.1 eV of the edge.", "Coordinates of k are in the reciprocal axes of the conventional cell.", "The remaining notes are on the crystal's structure and ground state.", "r²SCAN+rVV10 puts Cu's and Ag's filled d levels too high, so such a compound's gap is typically 1 to 2 eV too narrow, and can close."], "caution": "The crystal's structure or ground state is in some doubt; see the notes after the results.", "values": {"electron_mass_mₑ": 0.32, "electron_masses_by_direction_mₑ": {"at 17° from the normal to the ab plane": 0.31, "along b": 0.32, "at 17° from a": 0.34}, "electron_density_of_states_mass_mₑ": 0.32, "effective_density_of_conduction_states_at_300_K_per_cm3": 4.5e+18, "conduction_bottom_at": "Γ", "distance_to_the_next_conduction_band_eV": 1.85, "hole_mass_mₑ": 2.8, "hole_masses_by_direction_mₑ": {"at 15° from [10−1]": 1.6, "at 12° from [101]": 4.3, "along b": 4.8}, "hole_density_of_states_mass_mₑ": 5.9, "effective_density_of_valence_states_at_300_K_per_cm3": 3.6e+20, "valence_top_at": "near k = (0.6, 0, −0.61)", "distance_to_the_next_valence_band_eV": 0.01}, "structure": {"cell": {"a": 7.239, "b": 12.485, "c": 6.941, "beta": 109.95}, "sites": [["Na", "4g", 0, 0.3343, 0], ["Ag", "4h", 0, 0.1671, 0.5], ["Ca", "2a", 0, 0, 0], ["Br", "4i", 0.2441, 0, 0.7498], ["Br", "8j", 0.2433, 0.1668, 0.2535]], "relaxed_in": "r²SCAN+rVV10", "starting_structure": "a calculated one from the Alexandria database"}, "ground_state": {"method": "r²SCAN+rVV10", "program": "dft", "energy_above_hull_meV_per_atom": 23, "magnetic_order": "none"}, "notes_on_the_results": {"notes": ["The remaining notes are on the crystal's structure and ground state.", "The crystal's relaxation moved far from the starting structure."]}, "run_times": {"this_property": ["r²SCAN+rVV10 single point with band energies, 6 runs (11 atoms, 36 k-points): from 9 s (bands at 63 k-points) to 25 s (bands at 320 k-points) on 16 vCPUs (Intel Xeon), summing to 99 s.", "r²SCAN+rVV10 single point with band energies (11 atoms, 36 k-points, bands at 1 k-point): 14 s on 4 vCPUs (Intel Xeon).", "BoltzTraP2, band interpolation and Boltzmann transport (11 atoms, 5 bands, 687 irreducible k-points): 25 s on 4 vCPUs (AMD EPYC).", "Together these used 29 vCPU-minutes."]}}